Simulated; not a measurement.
{"formula": "Ag3PO4", "space_group": "P-43n", "property": "infrared spectrum", "method": {"name": "r²SCAN, from the harmonic vibrations at Γ and the Born charges", "program": "dft", "known_error": "In our tests of r²SCAN on 200 measured infrared and Raman lines of 41 crystals, half of the frequencies were within 1.6% and nine in ten within 7%, soft ones worst, but no intensity was compared with a measurement."}, "notes": ["By symmetry, the optical modes are A1 + 3E, seen in Raman spectra alone; 6T2, seen in both Raman and infrared spectra; and 2A2 + 6T1, seen in neither.", "The remaining notes are on the crystal's structure and ground state.", "A real form can lie above another if it is made at high pressure or temperature. DFT can also misrank two forms, as r²SCAN puts rutile above anatase, and hcp Co above bcc.", "r²SCAN puts Cu's and Ag's filled d levels too high, so such a compound's gap is typically 0.8 to 1.5 eV too narrow, and can close."], "caution": "The crystal's structure or ground state is in some doubt; see the notes after the results.", "structure": {"cell": {"a": 6.019}, "sites": [["Ag", "6c", 0.25, 0.5, 0], ["P", "2a", 0, 0, 0], ["O", "8e", 0.1488, 0.1488, 0.1488]], "relaxed_in": "r²SCAN", "starting_structure": "a measured one from the Crystallography Open Database"}, "values": {"infrared_active_lines": 6, "strongest_line_cm-1": null, "as_calculated_for_the_unstable_structure": {"strongest_line_cm-1": 950, "its_intensity_km_per_mol": 2822, "total_intensity_km_per_mol": 4115, "highest_polar_longitudinal_frequency_cm-1": 1007, "lines": [{"frequency_cm-1": -30, "symmetry": "T2", "relative_intensity": 2, "raman_active": true, "kinetic_energy": "Ag 85%"}, {"frequency_cm-1": 129, "symmetry": "T2", "relative_intensity": 5, "raman_active": true, "kinetic_energy": "O 53%, Ag 42%", "motion": "stretches Ag–O"}, {"frequency_cm-1": 196, "symmetry": "T2", "relative_intensity": 17, "raman_active": true, "kinetic_energy": "O 58%, Ag 25%, P 18%", "motion": "stretches Ag–O"}, {"frequency_cm-1": 535, "symmetry": "T2", "relative_intensity": 21, "raman_active": true, "kinetic_energy": "O 75%, P 25%", "motion": "bends PO₄ groups"}, {"frequency_cm-1": 950, "symmetry": "T2", "relative_intensity": 100, "raman_active": true, "kinetic_energy": "O 57%, P 43%", "motion": "stretches P–O antisymmetrically"}, {"frequency_cm-1": 980, "symmetry": "T1", "relative_intensity": null, "raman_active": false, "kinetic_energy": "O 57%, P 43%", "motion": "stretches P–O antisymmetrically"}], "all_absorbing_lines_cm-1": [-30, 81, 129, 196, 535, 950], "their_relative_intensities": [2, 1, 5, 17, 21, 100]}}, "ground_state": {"method": "r²SCAN", "program": "dft", "energy_above_hull_meV_per_atom": 12, "magnetic_order": "none"}, "notes_on_the_results": {"notes": ["No line or strength counts as a value, since the structure is unstable.", "The Born charges, as means over directions and each element's atoms, are 1.35 for Ag, 3.47 for P and −1.88 for O.", "An imaginary frequency means that in r²SCAN the crystal would distort along that vibration. Moving the atoms along the vibration at 30i cm⁻¹ would lower the space group to R3c or Ccc2, or further, depending on how its components are combined.", "The lines are at their harmonic, transverse frequencies, and a negative one is imaginary. Stability away from Γ wasn't calculated. Only some are described one by one, mostly the strongest. Intensities are areas, averaged over directions and for a mole of the formula as it's written. A relative one has the largest as 100, and is null where symmetry forbids the line. Only the main shares of the kinetic energy are given. A line with no motion named may still stretch bonds.", "The remaining notes are on the crystal's structure and ground state.", "The crystal lies 12 meV per atom above another structure of this formula, one built by analogy with a form of Ag₃VO₄, in space group C2/c."]}, "run_times": {"this_property": ["r²SCAN DFPT Γ-point phonons, permittivity and Born charges with their ground state (16 atoms, 256 k-points, 256-point k-mesh for the field's response in a reduced basis): 8.2 min on 16 vCPUs (AMD EPYC)."]}}